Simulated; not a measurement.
{"material": "amorphous Nb₀.₉B₀.₁O₁.₇₅N₀.₄₄ on GaN", "family": "amorphous insulators on GaN and silicon carbide", "design": {"channel": "GaN", "host": "Nb", "guest": "B", "share": 0.1, "nitrogen": 0.2}, "what": "one periodic stack of amorphous Nb₀.₉B₀.₁O₁.₇₅N₀.₄₄ and GaN(0001), with two interfaces", "formula": "Ga120Nb31B3H18N136O67", "method": "Quenched from the melt with the learned potential PET-MAD, and partly relaxed in r²SCAN with the channel's inner planes held. The barriers use this stack's line-up, HSE06 edges for the channel, and dielectric-dependent PBE0 edges for the vibrating glass. The channel is two mirrored halves, whose backs are capped with hydrogen and face each other across a gap.", "check_against_measurements": {"summary": "Barriers for holes were compared with 18 photoemission values from three groups, mostly of simple oxides on GaN. A change of insulator within one group's values was 0.63 eV off, against 1.03 eV for predicting no change, but among the metal oxides alone it was hardly better than predicting no change. Barriers for electrons failed the same check (1.6 eV off, no better than no change), and oxynitrides, the interface's own dipole and the other properties are unchecked.", "properties": {"barrier for holes": {"bar": "missed, with an error in a change of 0.63 eV, where 0.5 was allowed and predicting no change gives 1.03", "least_change_taken_as_resolved": "0.65 eV"}}, "failed": {"barrier for electrons": "an error in a change of 1.63 eV, against a bar of 0.50 and 1.60 for predicting no change"}}, "known_limit": "Against 12 measured cases on GaN and SiC, ten of this method's conduction edges were within about 0.8 eV, as often high as low. MgO's was about 3 eV too low, and that of an oxide of Al and Ti 1.5 eV too high. So a change in the barrier for electrons between insulators was no better than predicting none.", "caveats": ["By our own rule, a cell is partly crystallised if its cations' strongest Bragg peak is over half a perfect crystal's. Glassy ones have 0.15 to 0.4 of it, and some lie between.", "The hybrid's gaps of these glasses can miss those of real films by about 2 eV either way. Silica's is 9.9 eV against a measured 8.9 (Afanas'ev and Stesmans, 2000), and MgO's barriers on GaN are 2.3 eV for holes and 0.1 for electrons, against a measured 1.2 and 2.8 (Supardan and colleagues, 2019)."], "quench_ps": 13.8, "partly_crystallised": false, "strongest_bragg_peak_of_the_cations": 0.287, "barriers_ev": {"electrons": 0.582, "holes": 0.252}, "r2scan_gap_at_one_k_point_ev": 2.103, "largest_force_left_ev_angstrom": 0.165, "structure_from_learned_potential": {"lattice_angstrom": [[9.567, 5.524, 0.0], [-9.567, 5.524, 0.0], [0.0, 0.0, 48.592]], "sites_fractional": [["Ga", 0.0022, 0.5045, 0.577], ["Ga", 0.1712, 0.8376, 0.577], ["Ga", 0.0022, 0.0022, 0.5756], ["Ga", 0.1671, 0.338, 0.5763], ["Ga", 0.3339, 0.6686, 0.5767], ["Ga", 0.3374, 0.1751, 0.5771], ["Ga", 0.502, 0.508, 0.5794], ["Ga", 0.6693, 0.838, 0.5774], ["Ga", 0.5034, 0.0039, 0.5784], ["Ga", 0.6655, 0.3377, 0.5773], ["Ga", 0.8337, 0.6705, 0.5757], ["Ga", 0.8385, 0.1702, 0.5752], ["N", 0.1685, 0.6701, 0.5634], ["N", 0.3384, 0.0073, 0.5653], ["N", 0.1694, 0.171, 0.5634], ["N", 0.3354, 0.5025, 0.5641], ["N", 0.5016, 0.8372, 0.5647], ["N", 0.5013, 0.3413, 0.5641], ["N", 0.6659, 0.6707, 0.5637], ["N", 0.8354, 0.0011, 0.5632], ["N", 0.6692, 0.1718, 0.5646], ["N", 0.8339, 0.5023, 0.5646], ["N", 0.004, 0.8356, 0.5639], ["N", 0.0017, 0.3388, 0.5637], ["Ga", 0.167, 0.667, 0.5237], ["Ga", 0.3343, 0.0012, 0.5244], ["Ga", 0.1675, 0.1675, 0.5236], ["Ga", 0.3343, 0.5003, 0.5241], ["Ga", 0.5003, 0.8338, 0.5242], ["Ga", 0.5, 0.3349, 0.5241], ["Ga", 0.6655, 0.6667, 0.5239], ["Ga", 0.8333, 0.9993, 0.5234], ["Ga", 0.6664, 0.1673, 0.5241], ["Ga", 0.8334, 0.4999, 0.524], ["Ga", 0.0009, 0.8335, 0.5237], ["Ga", 0.0006, 0.3344, 0.5235], ["N", 0.0, 0.5, 0.5108], ["N", 0.1667, 0.8333, 0.5108], ["N", 0.0, 0.0, 0.5108], ["N", 0.1667, 0.3333, 0.5108], ["N", 0.3333, 0.6667, 0.5108], ["N", 0.3333, 0.1667, 0.5108], ["N", 0.5, 0.5, 0.5108], ["N", 0.6667, 0.8333, 0.5108], ["N", 0.5, 0.0, 0.5108], ["N", 0.6667, 0.3333, 0.5108], ["N", 0.8333, 0.6667, 0.5108], ["N", 0.8333, 0.1667, 0.5108], ["Ga", 0.0, 0.5, 0.4705], ["Ga", 0.1667, 0.8333, 0.4705], ["Ga", 0.0, 0.0, 0.4705], ["Ga", 0.1667, 0.3333, 0.4705], ["Ga", 0.3333, 0.6667, 0.4705], ["Ga", 0.3333, 0.1667, 0.4705], ["Ga", 0.5, 0.5, 0.4705], ["Ga", 0.6667, 0.8333, 0.4705], ["Ga", 0.5, 0.0, 0.4705], ["Ga", 0.6667, 0.3333, 0.4705], ["Ga", 0.8333, 0.6667, 0.4705], ["Ga", 0.8333, 0.1667, 0.4705], ["N", 0.1667, 0.6667, 0.4573], ["N", 0.3333, 1.0, 0.4573], ["N", 0.1667, 0.1667, 0.4573], ["N", 0.3333, 0.5, 0.4573], ["N", 0.5, 0.8333, 0.4573], ["N", 0.5, 0.3333, 0.4573], ["N", 0.6667, 0.6667, 0.4573], ["N", 0.8333, 1.0, 0.4573], ["N", 0.6667, 0.1667, 0.4573], ["N", 0.8333, 0.5, 0.4573], ["N", 0.0, 0.8333, 0.4573], ["N", 1.0, 0.3333, 0.4573], ["Ga", 0.1667, 0.6667, 0.4171], ["Ga", 0.3333, 1.0, 0.4171], ["Ga", 0.1667, 0.1667, 0.4171], ["Ga", 0.3333, 0.5, 0.4171], ["Ga", 0.5, 0.8333, 0.4171], ["Ga", 0.5, 0.3333, 0.4171], ["Ga", 0.6667, 0.6667, 0.4171], ["Ga", 0.8333, 1.0, 0.4171], ["Ga", 0.6667, 0.1667, 0.4171], ["Ga", 0.8333, 0.5, 0.4171], ["Ga", 0.0, 0.8333, 0.4171], ["Ga", 1.0, 0.3333, 0.4171], ["N", 0.0, 0.5, 0.4039], ["N", 0.1667, 0.8333, 0.4039], ["N", 0.0, 0.0, 0.4039], ["N", 0.1667, 0.3333, 0.4039], ["N", 0.3333, 0.6667, 0.4039], ["N", 0.3333, 0.1667, 0.4039], ["N", 0.5, 0.5, 0.4039], ["N", 0.6667, 0.8333, 0.4039], ["N", 0.5, 0.0, 0.4039], ["N", 0.6667, 0.3333, 0.4039], ["N", 0.8333, 0.6667, 0.4039], ["N", 0.8333, 0.1667, 0.4039], ["Ga", 0.0, 0.5, 0.3636], ["Ga", 0.1667, 0.8333, 0.3636], ["Ga", 0.0, 0.0, 0.3636], ["Ga", 0.1667, 0.3333, 0.3636], ["Ga", 0.3333, 0.6667, 0.3636], ["Ga", 0.3333, 0.1667, 0.3636], ["Ga", 0.5, 0.5, 0.3636], ["Ga", 0.6667, 0.8333, 0.3636], ["Ga", 0.5, 0.0, 0.3636], ["Ga", 0.6667, 0.3333, 0.3636], ["Ga", 0.8333, 0.6667, 0.3636], ["Ga", 0.8333, 0.1667, 0.3636], ["N", 0.1667, 0.6667, 0.3504], ["N", 0.3333, 1.0, 0.3504], ["N", 0.1667, 0.1667, 0.3504], ["N", 0.3333, 0.5, 0.3504], ["N", 0.5, 0.8333, 0.3504], ["N", 0.5, 0.3333, 0.3504], ["N", 0.6667, 0.6667, 0.3504], ["N", 0.8333, 1.0, 0.3504], ["N", 0.6667, 0.1667, 0.3504], ["N", 0.8333, 0.5, 0.3504], ["N", 0.0, 0.8333, 0.3504], ["N", 1.0, 0.3333, 0.3504], ["H", 0.3333, 1.0, 0.3295], ["H", 0.1667, 0.1667, 0.3295], ["H", 0.3333, 0.5, 0.3295], ["H", 0.5, 0.8333, 0.3295], ["H", 0.6667, 0.6667, 0.3295], ["H", 0.6667, 0.1667, 0.3295], ["H", 0.8333, 0.5, 0.3295], ["H", 0.0, 0.8333, 0.3295], ["H", 1.0, 0.3333, 0.3295], ["Ga", 0.9978, 0.4974, 0.0021], ["Ga", 0.1635, 0.8319, 0.0009], ["Ga", 0.9961, 0.9955, 0.0008], ["Ga", 0.1649, 0.3311, 0.002], ["Ga", 0.3329, 0.6643, 0.001], ["Ga", 0.3342, 0.1649, 0.0011], ["Ga", 0.4974, 0.4943, 0.9987], ["Ga", 0.6635, 0.8315, 0.0006], ["Ga", 0.496, 0.9947, 0.999], ["Ga", 0.6638, 0.3316, 0.9997], ["Ga", 0.8307, 0.664, 0.002], ["Ga", 0.8322, 0.1642, 0.0004], ["N", 0.1658, 0.6655, 0.013], ["N", 0.3323, 0.9964, 0.0134], ["N", 0.1651, 0.1628, 0.0128], ["N", 0.3333, 0.4979, 0.0131], ["N", 0.4976, 0.8322, 0.0139], ["N", 0.4991, 0.3317, 0.014], ["N", 0.6621, 0.6635, 0.0127], ["N", 0.831, 0.9984, 0.0137], ["N", 0.6635, 0.1628, 0.0117], ["N", 0.8302, 0.4964, 0.0136], ["N", 0.9979, 0.8309, 0.0145], ["N", 0.9965, 0.3294, 0.0145], ["Ga", 0.167, 0.667, 0.0536], ["Ga", 0.3337, 0.9996, 0.0535], ["Ga", 0.1666, 0.1658, 0.0535], ["Ga", 0.3342, 0.5, 0.0534], ["Ga", 0.5, 0.8339, 0.0536], ["Ga", 0.5002, 0.3336, 0.0536], ["Ga", 0.6655, 0.666, 0.0532], ["Ga", 0.8331, 0.9999, 0.0536], ["Ga", 0.666, 0.166, 0.0528], ["Ga", 0.8325, 0.4991, 0.0537], ["Ga", 0.0001, 0.8334, 0.0541], ["Ga", 0.9993, 0.3324, 0.0541], ["N", 0.0, 0.5, 0.0666], ["N", 0.1667, 0.8333, 0.0666], ["N", 0.0, 0.0, 0.0666], ["N", 0.1667, 0.3333, 0.0666], ["N", 0.3333, 0.6667, 0.0666], ["N", 0.3333, 0.1667, 0.0666], ["N", 0.5, 0.5, 0.0666], ["N", 0.6667, 0.8333, 0.0666], ["N", 0.5, 0.0, 0.0666], ["N", 0.6667, 0.3333, 0.0666], ["N", 0.8333, 0.6667, 0.0666], ["N", 0.8333, 0.1667, 0.0666], ["Ga", 0.0, 0.5, 0.1069], ["Ga", 0.1667, 0.8333, 0.1069], ["Ga", 0.0, 0.0, 0.1069], ["Ga", 0.1667, 0.3333, 0.1069], ["Ga", 0.3333, 0.6667, 0.1069], ["Ga", 0.3333, 0.1667, 0.1069], ["Ga", 0.5, 0.5, 0.1069], ["Ga", 0.6667, 0.8333, 0.1069], ["Ga", 0.5, 0.0, 0.1069], ["Ga", 0.6667, 0.3333, 0.1069], ["Ga", 0.8333, 0.6667, 0.1069], ["Ga", 0.8333, 0.1667, 0.1069], ["N", 0.1667, 0.6667, 0.1201], ["N", 0.3333, 1.0, 0.1201], ["N", 0.1667, 0.1667, 0.1201], ["N", 0.3333, 0.5, 0.1201], ["N", 0.5, 0.8333, 0.1201], ["N", 0.5, 0.3333, 0.1201], ["N", 0.6667, 0.6667, 0.1201], ["N", 0.8333, 1.0, 0.1201], ["N", 0.6667, 0.1667, 0.1201], ["N", 0.8333, 0.5, 0.1201], ["N", 0.0, 0.8333, 0.1201], ["N", 1.0, 0.3333, 0.1201], ["Ga", 0.1667, 0.6667, 0.1603], ["Ga", 0.3333, 1.0, 0.1603], ["Ga", 0.1667, 0.1667, 0.1603], ["Ga", 0.3333, 0.5, 0.1603], ["Ga", 0.5, 0.8333, 0.1603], ["Ga", 0.5, 0.3333, 0.1603], ["Ga", 0.6667, 0.6667, 0.1603], ["Ga", 0.8333, 1.0, 0.1603], ["Ga", 0.6667, 0.1667, 0.1603], ["Ga", 0.8333, 0.5, 0.1603], ["Ga", 0.0, 0.8333, 0.1603], ["Ga", 1.0, 0.3333, 0.1603], ["N", 0.0, 0.5, 0.1735], ["N", 0.1667, 0.8333, 0.1735], ["N", 0.0, 0.0, 0.1735], ["N", 0.1667, 0.3333, 0.1735], ["N", 0.3333, 0.6667, 0.1735], ["N", 0.3333, 0.1667, 0.1735], ["N", 0.5, 0.5, 0.1735], ["N", 0.6667, 0.8333, 0.1735], ["N", 0.5, 0.0, 0.1735], ["N", 0.6667, 0.3333, 0.1735], ["N", 0.8333, 0.6667, 0.1735], ["N", 0.8333, 0.1667, 0.1735], ["Ga", 0.0, 0.5, 0.2138], ["Ga", 0.1667, 0.8333, 0.2138], ["Ga", 0.0, 0.0, 0.2138], ["Ga", 0.1667, 0.3333, 0.2138], ["Ga", 0.3333, 0.6667, 0.2138], ["Ga", 0.3333, 0.1667, 0.2138], ["Ga", 0.5, 0.5, 0.2138], ["Ga", 0.6667, 0.8333, 0.2138], ["Ga", 0.5, 0.0, 0.2138], ["Ga", 0.6667, 0.3333, 0.2138], ["Ga", 0.8333, 0.6667, 0.2138], ["Ga", 0.8333, 0.1667, 0.2138], ["N", 0.1667, 0.6667, 0.227], ["N", 0.3333, 1.0, 0.227], ["N", 0.1667, 0.1667, 0.227], ["N", 0.3333, 0.5, 0.227], ["N", 0.5, 0.8333, 0.227], ["N", 0.5, 0.3333, 0.227], ["N", 0.6667, 0.6667, 0.227], ["N", 0.8333, 1.0, 0.227], ["N", 0.6667, 0.1667, 0.227], ["N", 0.8333, 0.5, 0.227], ["N", 0.0, 0.8333, 0.227], ["N", 1.0, 0.3333, 0.227], ["H", 0.3333, 1.0, 0.248], ["H", 0.1667, 0.1667, 0.248], ["H", 0.3333, 0.5, 0.248], ["H", 0.5, 0.8333, 0.248], ["H", 0.6667, 0.6667, 0.248], ["H", 0.6667, 0.1667, 0.248], ["H", 0.8333, 0.5, 0.248], ["H", 0.0, 0.8333, 0.248], ["H", 1.0, 0.3333, 0.248], ["O", 0.0623, 0.952, 0.72], ["O", 0.2229, 0.9424, 0.6782], ["N", 0.3158, 0.3846, 0.6611], ["Nb", 0.8133, 0.9899, 0.9392], ["N", 0.3093, 0.6316, 0.8685], ["Nb", 0.8452, 0.5079, 0.8954], ["O", 0.1507, 0.8497, 0.9629], ["N", 0.6544, 0.8572, 0.962], ["Nb", 0.2581, 0.7806, 0.8771], ["O", 0.3821, 0.0628, 0.728], ["O", 0.9982, 0.4746, 0.9646], ["O", 0.1411, 0.4429, 0.9144], ["Nb", 0.3492, 0.0256, 0.9366], ["O", 0.495, 0.4628, 0.9613], ["Nb", 0.6985, 0.054, 0.6355], ["O", 0.0363, 0.0213, 0.6131], ["Nb", 0.3968, 0.0673, 0.6892], ["O", 0.8755, 0.391, 0.9153], ["Nb", 0.8489, 0.2755, 0.6899], ["O", 0.9941, 0.1396, 0.8055], ["Nb", 0.1961, 0.2923, 0.6916], ["N", 0.6832, 0.9457, 0.9108], ["O", 0.1421, 0.3314, 0.9645], ["O", 0.397, 0.7258, 0.7121], ["O", 0.5365, 0.0105, 0.6163], ["N", 0.4731, 0.1644, 0.9161], ["O", 0.9318, 0.3063, 0.8652], ["Nb", 0.5339, 0.3839, 0.6401], ["O", 0.3176, 0.6507, 0.6142], ["O", 0.672, 0.4743, 0.9109], ["O", 0.8516, 0.6743, 0.9643], ["O", 0.8164, 0.6918, 0.6127], ["O", 0.4956, 0.9729, 0.6828], ["Nb", 0.2879, 0.4624, 0.8315], ["Nb", 0.8379, 0.5464, 0.6839], ["Nb", 0.016, 0.8991, 0.8547], ["O", 0.2851, 0.3205, 0.8099], ["O", 0.2014, 0.4351, 0.7156], ["O", 0.3627, 0.6837, 0.9632], ["Nb", 0.7474, 0.8474, 0.883], ["O", 0.7543, 0.0722, 0.7659], ["O", 0.1751, 0.1863, 0.7619], ["O", 0.7413, 0.3666, 0.7014], ["O", 0.2843, 0.2187, 0.7128], ["O", 0.3688, 0.8604, 0.8081], ["Nb", 0.2132, 0.0578, 0.7412], ["Nb", 0.0027, 0.8477, 0.6836], ["N", 0.1913, 0.9709, 0.7774], ["Nb", 0.4938, 0.812, 0.8319], ["O", 0.1374, 0.6899, 0.7251], ["Nb", 0.1331, 0.6725, 0.6368], ["O", 0.0311, 0.9323, 0.8173], ["N", 0.6657, 0.9321, 0.8195], ["Nb", 0.1089, 0.445, 0.8767], ["Nb", 0.2433, 0.9243, 0.8126], ["N", 0.7916, 0.2414, 0.8236], ["N", 0.0067, 0.6971, 0.6618], ["Nb", 0.5312, 0.3489, 0.9375], ["O", 0.7467, 0.2205, 0.6568], ["O", 0.4701, 0.9685, 0.9597], ["Nb", 0.7096, 0.7167, 0.6385], ["Nb", 0.1662, 0.1781, 0.6314], ["O", 0.429, 0.9011, 0.8604], ["Nb", 0.1584, 0.1314, 0.7986], ["O", 0.0132, 0.5225, 0.615], ["Nb", 0.3732, 0.5761, 0.6457], ["N", 0.5096, 0.5318, 0.6195], ["O", 0.633, 0.344, 0.6147], ["O", 0.0014, 0.2447, 0.6842], ["O", 0.3375, 0.2047, 0.6161], ["O", 0.6508, 0.3333, 0.9619], ["O", 0.85, 0.1663, 0.9607], ["N", 0.5389, 0.7, 0.666], ["O", 0.2287, 0.3634, 0.8671], ["O", 0.4298, 0.6307, 0.8151], ["B", 0.7376, 0.0487, 0.7383], ["O", 0.1312, 0.4652, 0.8285], ["O", 0.4688, 0.2267, 0.6674], ["O", 0.3352, 0.3075, 0.9165], ["O", 0.9874, 0.4737, 0.6875], ["O", 0.3628, 0.163, 0.9637], ["O", 0.0642, 0.5926, 0.8779], ["O", 0.8611, 0.8611, 0.9179], ["O", 0.6802, 0.8517, 0.6162], ["O", 0.3168, 0.8454, 0.9138], ["O", 0.6747, 0.9172, 0.7261], ["O", 0.1955, 0.8294, 0.6146], ["O", 0.9616, 0.9639, 0.9634], ["O", 0.1537, 0.3235, 0.6144], ["Nb", 0.9841, 0.8097, 0.9425], ["Nb", 0.5614, 0.8456, 0.6936], ["N", 0.8722, 0.6975, 0.7055], ["O", 0.1409, 0.0777, 0.8706], ["O", 0.3109, 0.1052, 0.8218], ["O", 0.9712, 0.6916, 0.9138], ["N", 0.684, 0.5312, 0.6598], ["Nb", 0.1692, 0.1684, 0.9052], ["B", 0.4435, 0.6758, 0.8828], ["B", 0.8317, 0.318, 0.8487], ["O", 0.7174, 0.9739, 0.668], ["O", 0.452, 0.6771, 0.911], ["O", 0.8481, 0.1467, 0.6126], ["O", 0.859, 0.8445, 0.6613], ["N", 0.5656, 0.739, 0.8656], ["N", 0.1525, 0.836, 0.8511], ["Nb", 0.0123, 0.3452, 0.9435], ["O", 0.7835, 0.1617, 0.7214], ["N", 0.2466, 0.6362, 0.664], ["O", 0.8533, 0.7436, 0.8696], ["O", 0.1185, 0.1093, 0.6676], ["Nb", 0.49, 0.8141, 0.9395], ["Nb", 0.8044, 0.1068, 0.8044], ["Nb", 0.1944, 0.6003, 0.7044], ["O", 0.0062, 0.1641, 0.9192], ["O", 0.8724, 0.9815, 0.8611], ["O", 0.7926, 0.4086, 0.8604], ["O", 0.1639, 0.0103, 0.9223]]}, "structure_after_r2scan": {"lattice_angstrom": [[9.567, 5.524, 0.0], [-9.567, 5.524, 0.0], [0.0, 0.0, 48.592]], "sites_fractional": [["Ga", 0.0, 0.5004, 0.576], ["Ga", 0.1687, 0.8329, 0.5779], ["Ga", 0.9998, 0.9991, 0.575], ["Ga", 0.1663, 0.3363, 0.5765], ["Ga", 0.3332, 0.6661, 0.5768], ["Ga", 0.3354, 0.1718, 0.5764], ["Ga", 0.5006, 0.5049, 0.5795], ["Ga", 0.6699, 0.8353, 0.5788], ["Ga", 0.5035, 0.0013, 0.5786], ["Ga", 0.6635, 0.3346, 0.5775], ["Ga", 0.8324, 0.6686, 0.5767], ["Ga", 0.8366, 0.1662, 0.5751], ["N", 0.1676, 0.6674, 0.5635], ["N", 0.3365, 0.0026, 0.5657], ["N", 0.1675, 0.1689, 0.5632], ["N", 0.3345, 0.5004, 0.564], ["N", 0.5021, 0.8346, 0.565], ["N", 0.4999, 0.3387, 0.5639], ["N", 0.6655, 0.6687, 0.5642], ["N", 0.8329, 0.997, 0.5629], ["N", 0.6682, 0.1695, 0.5646], ["N", 0.8318, 0.5005, 0.5647], ["N", 0.0026, 0.8322, 0.5641], ["N", 0.0001, 0.3348, 0.5634], ["Ga", 0.1671, 0.667, 0.5238], ["Ga", 0.3339, 0.0002, 0.5246], ["Ga", 0.1671, 0.1675, 0.5236], ["Ga", 0.3342, 0.5, 0.5242], ["Ga", 0.5008, 0.8336, 0.5246], ["Ga", 0.5, 0.335, 0.5241], ["Ga", 0.6657, 0.6669, 0.5243], ["Ga", 0.8325, 0.9985, 0.5234], ["Ga", 0.6664, 0.1671, 0.5243], ["Ga", 0.8328, 0.5, 0.5242], ["Ga", 0.0005, 0.8327, 0.524], ["Ga", 0.0004, 0.3337, 0.5235], ["N", 0.0, 0.5, 0.5108], ["N", 0.1667, 0.8333, 0.5108], ["N", 0.0, 0.0, 0.5108], ["N", 0.1667, 0.3333, 0.5108], ["N", 0.3333, 0.6667, 0.5108], ["N", 0.3333, 0.1667, 0.5108], ["N", 0.5, 0.5, 0.5108], ["N", 0.6667, 0.8333, 0.5108], ["N", 0.5, 0.0, 0.5108], ["N", 0.6667, 0.3333, 0.5108], ["N", 0.8333, 0.6667, 0.5108], ["N", 0.8333, 0.1667, 0.5108], ["Ga", 0.0, 0.5, 0.4705], ["Ga", 0.1667, 0.8333, 0.4705], ["Ga", 0.0, 0.0, 0.4705], ["Ga", 0.1667, 0.3333, 0.4705], ["Ga", 0.3333, 0.6667, 0.4705], ["Ga", 0.3333, 0.1667, 0.4705], ["Ga", 0.5, 0.5, 0.4705], ["Ga", 0.6667, 0.8333, 0.4705], ["Ga", 0.5, 0.0, 0.4705], ["Ga", 0.6667, 0.3333, 0.4705], ["Ga", 0.8333, 0.6667, 0.4705], ["Ga", 0.8333, 0.1667, 0.4705], ["N", 0.1667, 0.6667, 0.4573], ["N", 0.3333, 1.0, 0.4573], ["N", 0.1667, 0.1667, 0.4573], ["N", 0.3333, 0.5, 0.4573], ["N", 0.5, 0.8333, 0.4573], ["N", 0.5, 0.3333, 0.4573], ["N", 0.6667, 0.6667, 0.4573], ["N", 0.8333, 1.0, 0.4573], ["N", 0.6667, 0.1667, 0.4573], ["N", 0.8333, 0.5, 0.4573], ["N", 0.0, 0.8333, 0.4573], ["N", 1.0, 0.3333, 0.4573], ["Ga", 0.1667, 0.6667, 0.4171], ["Ga", 0.3333, 1.0, 0.4171], ["Ga", 0.1667, 0.1667, 0.4171], ["Ga", 0.3333, 0.5, 0.4171], ["Ga", 0.5, 0.8333, 0.4171], ["Ga", 0.5, 0.3333, 0.4171], ["Ga", 0.6667, 0.6667, 0.4171], ["Ga", 0.8333, 1.0, 0.4171], ["Ga", 0.6667, 0.1667, 0.4171], ["Ga", 0.8333, 0.5, 0.4171], ["Ga", 0.0, 0.8333, 0.4171], ["Ga", 1.0, 0.3333, 0.4171], ["N", 0.0, 0.5, 0.4039], ["N", 0.1667, 0.8333, 0.4039], ["N", 0.0, 0.0, 0.4039], ["N", 0.1667, 0.3333, 0.4039], ["N", 0.3333, 0.6667, 0.4039], ["N", 0.3333, 0.1667, 0.4039], ["N", 0.5, 0.5, 0.4039], ["N", 0.6667, 0.8333, 0.4039], ["N", 0.5, 0.0, 0.4039], ["N", 0.6667, 0.3333, 0.4039], ["N", 0.8333, 0.6667, 0.4039], ["N", 0.8333, 0.1667, 0.4039], ["Ga", 0.0, 0.5, 0.3636], ["Ga", 0.1667, 0.8333, 0.3636], ["Ga", 0.0, 0.0, 0.3636], ["Ga", 0.1667, 0.3333, 0.3636], ["Ga", 0.3333, 0.6667, 0.3636], ["Ga", 0.3333, 0.1667, 0.3636], ["Ga", 0.5, 0.5, 0.3636], ["Ga", 0.6667, 0.8333, 0.3636], ["Ga", 0.5, 0.0, 0.3636], ["Ga", 0.6667, 0.3333, 0.3636], ["Ga", 0.8333, 0.6667, 0.3636], ["Ga", 0.8333, 0.1667, 0.3636], ["N", 0.1667, 0.6667, 0.3504], ["N", 0.3333, 1.0, 0.3504], ["N", 0.1667, 0.1667, 0.3504], ["N", 0.3333, 0.5, 0.3504], ["N", 0.5, 0.8333, 0.3504], ["N", 0.5, 0.3333, 0.3504], ["N", 0.6667, 0.6667, 0.3504], ["N", 0.8333, 1.0, 0.3504], ["N", 0.6667, 0.1667, 0.3504], ["N", 0.8333, 0.5, 0.3504], ["N", 0.0, 0.8333, 0.3504], ["N", 1.0, 0.3333, 0.3504], ["H", 0.3333, 1.0, 0.3295], ["H", 0.1667, 0.1667, 0.3295], ["H", 0.3333, 0.5, 0.3295], ["H", 0.5, 0.8333, 0.3295], ["H", 0.6667, 0.6667, 0.3295], ["H", 0.6667, 0.1667, 0.3295], ["H", 0.8333, 0.5, 0.3295], ["H", 0.0, 0.8333, 0.3295], ["H", 1.0, 0.3333, 0.3295], ["Ga", 0.9996, 0.4985, 0.0011], ["Ga", 0.1637, 0.8326, 0.0007], ["Ga", 0.9965, 0.9959, 0.0008], ["Ga", 0.1664, 0.3325, 0.0013], ["Ga", 0.3339, 0.6654, 0.0009], ["Ga", 0.3353, 0.1663, 0.001], ["Ga", 0.4989, 0.4956, 0.9984], ["Ga", 0.6645, 0.8328, 0.0008], ["Ga", 0.4969, 0.9955, 0.9994], ["Ga", 0.6644, 0.332, 0.9994], ["Ga", 0.8315, 0.6647, 0.0017], ["Ga", 0.8341, 0.1664, 0.0002], ["N", 0.1667, 0.6665, 0.0129], ["N", 0.3327, 0.9975, 0.0133], ["N", 0.1659, 0.164, 0.0127], ["N", 0.3346, 0.4987, 0.013], ["N", 0.4983, 0.833, 0.0142], ["N", 0.5004, 0.3327, 0.0139], ["N", 0.6635, 0.6644, 0.0127], ["N", 0.8323, 0.0003, 0.0138], ["N", 0.6649, 0.164, 0.0118], ["N", 0.8318, 0.497, 0.0132], ["N", 0.9983, 0.8314, 0.0146], ["N", 0.9986, 0.3313, 0.0142], ["Ga", 0.1669, 0.667, 0.0534], ["Ga", 0.3336, 0.9996, 0.0534], ["Ga", 0.1666, 0.1661, 0.0533], ["Ga", 0.3343, 0.5, 0.0532], ["Ga", 0.4999, 0.8338, 0.0537], ["Ga", 0.5004, 0.3339, 0.0535], ["Ga", 0.6656, 0.6661, 0.0531], ["Ga", 0.8332, 0.0003, 0.0536], ["Ga", 0.6663, 0.1662, 0.0528], ["Ga", 0.8328, 0.4992, 0.0534], ["Ga", 1.0, 0.8333, 0.054], ["Ga", 0.9995, 0.3327, 0.0538], ["N", 0.0, 0.5, 0.0666], ["N", 0.1667, 0.8333, 0.0666], ["N", 0.0, 0.0, 0.0666], ["N", 0.1667, 0.3333, 0.0666], ["N", 0.3333, 0.6667, 0.0666], ["N", 0.3333, 0.1667, 0.0666], ["N", 0.5, 0.5, 0.0666], ["N", 0.6667, 0.8333, 0.0666], ["N", 0.5, 0.0, 0.0666], ["N", 0.6667, 0.3333, 0.0666], ["N", 0.8333, 0.6667, 0.0666], ["N", 0.8333, 0.1667, 0.0666], ["Ga", 0.0, 0.5, 0.1069], ["Ga", 0.1667, 0.8333, 0.1069], ["Ga", 0.0, 0.0, 0.1069], ["Ga", 0.1667, 0.3333, 0.1069], ["Ga", 0.3333, 0.6667, 0.1069], ["Ga", 0.3333, 0.1667, 0.1069], ["Ga", 0.5, 0.5, 0.1069], ["Ga", 0.6667, 0.8333, 0.1069], ["Ga", 0.5, 0.0, 0.1069], ["Ga", 0.6667, 0.3333, 0.1069], ["Ga", 0.8333, 0.6667, 0.1069], ["Ga", 0.8333, 0.1667, 0.1069], ["N", 0.1667, 0.6667, 0.1201], ["N", 0.3333, 1.0, 0.1201], ["N", 0.1667, 0.1667, 0.1201], ["N", 0.3333, 0.5, 0.1201], ["N", 0.5, 0.8333, 0.1201], ["N", 0.5, 0.3333, 0.1201], ["N", 0.6667, 0.6667, 0.1201], ["N", 0.8333, 1.0, 0.1201], ["N", 0.6667, 0.1667, 0.1201], ["N", 0.8333, 0.5, 0.1201], ["N", 0.0, 0.8333, 0.1201], ["N", 1.0, 0.3333, 0.1201], ["Ga", 0.1667, 0.6667, 0.1603], ["Ga", 0.3333, 1.0, 0.1603], ["Ga", 0.1667, 0.1667, 0.1603], ["Ga", 0.3333, 0.5, 0.1603], ["Ga", 0.5, 0.8333, 0.1603], ["Ga", 0.5, 0.3333, 0.1603], ["Ga", 0.6667, 0.6667, 0.1603], ["Ga", 0.8333, 1.0, 0.1603], ["Ga", 0.6667, 0.1667, 0.1603], ["Ga", 0.8333, 0.5, 0.1603], ["Ga", 0.0, 0.8333, 0.1603], ["Ga", 1.0, 0.3333, 0.1603], ["N", 0.0, 0.5, 0.1735], ["N", 0.1667, 0.8333, 0.1735], ["N", 0.0, 0.0, 0.1735], ["N", 0.1667, 0.3333, 0.1735], ["N", 0.3333, 0.6667, 0.1735], ["N", 0.3333, 0.1667, 0.1735], ["N", 0.5, 0.5, 0.1735], ["N", 0.6667, 0.8333, 0.1735], ["N", 0.5, 0.0, 0.1735], ["N", 0.6667, 0.3333, 0.1735], ["N", 0.8333, 0.6667, 0.1735], ["N", 0.8333, 0.1667, 0.1735], ["Ga", 0.0, 0.5, 0.2138], ["Ga", 0.1667, 0.8333, 0.2138], ["Ga", 0.0, 0.0, 0.2138], ["Ga", 0.1667, 0.3333, 0.2138], ["Ga", 0.3333, 0.6667, 0.2138], ["Ga", 0.3333, 0.1667, 0.2138], ["Ga", 0.5, 0.5, 0.2138], ["Ga", 0.6667, 0.8333, 0.2138], ["Ga", 0.5, 0.0, 0.2138], ["Ga", 0.6667, 0.3333, 0.2138], ["Ga", 0.8333, 0.6667, 0.2138], ["Ga", 0.8333, 0.1667, 0.2138], ["N", 0.1667, 0.6667, 0.227], ["N", 0.3333, 1.0, 0.227], ["N", 0.1667, 0.1667, 0.227], ["N", 0.3333, 0.5, 0.227], ["N", 0.5, 0.8333, 0.227], ["N", 0.5, 0.3333, 0.227], ["N", 0.6667, 0.6667, 0.227], ["N", 0.8333, 1.0, 0.227], ["N", 0.6667, 0.1667, 0.227], ["N", 0.8333, 0.5, 0.227], ["N", 0.0, 0.8333, 0.227], ["N", 1.0, 0.3333, 0.227], ["H", 0.3333, 1.0, 0.248], ["H", 0.1667, 0.1667, 0.248], ["H", 0.3333, 0.5, 0.248], ["H", 0.5, 0.8333, 0.248], ["H", 0.6667, 0.6667, 0.248], ["H", 0.6667, 0.1667, 0.248], ["H", 0.8333, 0.5, 0.248], ["H", 0.0, 0.8333, 0.248], ["H", 1.0, 0.3333, 0.248], ["O", 0.0346, 0.9071, 0.722], ["O", 0.1908, 0.9105, 0.6764], ["N", 0.3212, 0.3755, 0.6613], ["Nb", 0.812, 0.9921, 0.9398], ["N", 0.3134, 0.648, 0.869], ["Nb", 0.8503, 0.5069, 0.8958], ["O", 0.1477, 0.8476, 0.9629], ["N", 0.6547, 0.8571, 0.9626], ["Nb", 0.2586, 0.7898, 0.8781], ["O", 0.3518, 0.0127, 0.7278], ["O", 0.0079, 0.4781, 0.9638], ["O", 0.139, 0.4271, 0.9111], ["Nb", 0.3532, 0.0285, 0.9373], ["O", 0.5029, 0.4685, 0.9613], ["Nb", 0.6983, 0.0411, 0.6352], ["O", 0.026, 0.0128, 0.6123], ["Nb", 0.3592, 0.0444, 0.6882], ["O", 0.8797, 0.3902, 0.9157], ["Nb", 0.835, 0.2217, 0.688], ["O", 0.9881, 0.1413, 0.8015], ["Nb", 0.1996, 0.2756, 0.6908], ["N", 0.6819, 0.953, 0.912], ["O", 0.149, 0.3343, 0.9638], ["O", 0.3767, 0.6962, 0.7108], ["O", 0.5382, 0.004, 0.6162], ["N", 0.4747, 0.1653, 0.9162], ["O", 0.9424, 0.3172, 0.8631], ["Nb", 0.5167, 0.364, 0.64], ["O", 0.3185, 0.6464, 0.6141], ["O", 0.6762, 0.4726, 0.9112], ["O", 0.8514, 0.6751, 0.9641], ["O", 0.8115, 0.6828, 0.6139], ["O", 0.4632, 0.9492, 0.6823], ["Nb", 0.2955, 0.4654, 0.8273], ["Nb", 0.8059, 0.4847, 0.6839], ["Nb", 0.0152, 0.9141, 0.8553], ["O", 0.2769, 0.3226, 0.8042], ["O", 0.1971, 0.4111, 0.7147], ["O", 0.3616, 0.684, 0.9633], ["Nb", 0.7498, 0.8586, 0.8833], ["O", 0.7194, 0.0634, 0.7674], ["O", 0.1704, 0.1672, 0.758], ["O", 0.7088, 0.2997, 0.6983], ["O", 0.275, 0.171, 0.7089], ["O", 0.368, 0.8678, 0.809], ["Nb", 0.1941, 0.0195, 0.7413], ["Nb", 0.973, 0.784, 0.6886], ["N", 0.1717, 0.9522, 0.7787], ["Nb", 0.4926, 0.8202, 0.8324], ["O", 0.1283, 0.6859, 0.7183], ["Nb", 0.1124, 0.6502, 0.6368], ["O", 0.0236, 0.9424, 0.8183], ["N", 0.668, 0.9391, 0.8215], ["Nb", 0.1226, 0.4555, 0.8733], ["Nb", 0.2406, 0.9282, 0.8145], ["N", 0.792, 0.248, 0.823], ["N", 0.9758, 0.6432, 0.6626], ["Nb", 0.5328, 0.3501, 0.9373], ["O", 0.7596, 0.22, 0.652], ["O", 0.4731, 0.9718, 0.9604], ["Nb", 0.6983, 0.6939, 0.6404], ["Nb", 0.1574, 0.1693, 0.6302], ["O", 0.4265, 0.9125, 0.8613], ["Nb", 0.151, 0.1284, 0.7957], ["O", 0.0047, 0.5038, 0.6139], ["Nb", 0.3669, 0.5661, 0.6448], ["N", 0.5062, 0.5254, 0.6194], ["O", 0.6213, 0.3324, 0.6143], ["O", 0.0068, 0.2322, 0.6806], ["O", 0.3284, 0.1957, 0.6146], ["O", 0.6513, 0.331, 0.9617], ["O", 0.8547, 0.1717, 0.961], ["N", 0.53, 0.7024, 0.664], ["O", 0.2545, 0.3866, 0.8635], ["O", 0.4393, 0.6413, 0.8151], ["B", 0.7184, 0.0352, 0.74], ["O", 0.1411, 0.4771, 0.8272], ["O", 0.4456, 0.1988, 0.6646], ["O", 0.3378, 0.3114, 0.9173], ["O", 0.9628, 0.4302, 0.6928], ["O", 0.3632, 0.1663, 0.9637], ["O", 0.067, 0.596, 0.8779], ["O", 0.8581, 0.8639, 0.9182], ["O", 0.6844, 0.8452, 0.6177], ["O", 0.3208, 0.8515, 0.9151], ["O", 0.6349, 0.9059, 0.7281], ["O", 0.1759, 0.8111, 0.6155], ["O", 0.9631, 0.9643, 0.9637], ["O", 0.1579, 0.3269, 0.6146], ["Nb", 0.9832, 0.8113, 0.9423], ["Nb", 0.5332, 0.832, 0.6944], ["N", 0.8409, 0.6256, 0.7082], ["O", 0.146, 0.0937, 0.8715], ["O", 0.3026, 0.1127, 0.8203], ["O", 0.9706, 0.6953, 0.9131], ["N", 0.6635, 0.5078, 0.6608], ["Nb", 0.1709, 0.1691, 0.9071], ["B", 0.4457, 0.6863, 0.8829], ["B", 0.837, 0.3249, 0.8479], ["O", 0.7178, 0.9949, 0.6731], ["O", 0.4542, 0.6828, 0.9111], ["O", 0.8463, 0.1317, 0.6117], ["O", 0.8408, 0.8062, 0.6677], ["N", 0.568, 0.7518, 0.8662], ["N", 0.1517, 0.8479, 0.8523], ["Nb", 0.019, 0.3467, 0.9424], ["O", 0.8066, 0.1426, 0.7235], ["N", 0.2223, 0.6018, 0.6632], ["O", 0.8505, 0.7576, 0.8689], ["O", 0.1192, 0.1034, 0.6655], ["Nb", 0.4909, 0.8157, 0.94], ["Nb", 0.7982, 0.1097, 0.8038], ["Nb", 0.1667, 0.5667, 0.7023], ["O", 0.0043, 0.1602, 0.9205], ["O", 0.879, 0.9998, 0.8631], ["O", 0.7962, 0.4122, 0.8605], ["O", 0.1637, 0.0084, 0.9226]]}, "definitions": "The barrier for holes is the channel's valence edge less the insulator's, and that for electrons is the insulator's conduction edge less the channel's. By our own rule, the glass's valence edge passes over one filled level for every 20 anions, which in oxides usually puts it 0.2 to 0.7 eV under the highest, and with nitrogen can put it further. Its conduction edge passes over up to as many empty levels that are spread over fewer than ten atoms.", "run_times": ["r²SCAN and HSE06 on the channel's crystal (4 atoms): 11 s on 16 vCPUs (Intel Xeon).", "melt, quench and vibrations of the glass with PET-MAD, 6 runs (102 atoms): 1,749 to 2,222 s each on 4 vCPUs (AMD EPYC).", "r²SCAN relaxation of the glass in the DFT code, 6 runs (102 atoms): 201 to 1,009 s each on 16 vCPUs (Intel Xeon).", "levels of the glass in the DFT code, once with HSE06 and twice with dielectric-dependent PBE0, 6 runs (102 atoms): 433 to 757 s each on 16 vCPUs (Intel Xeon).", "melt and quench of the insulator on the channel with PET-MAD, 10 runs (285 atoms): 523 to 1,616 s each on 16 vCPUs (AMD EPYC, Intel Xeon).", "r²SCAN relaxation of the stack in the DFT code, 10 runs (375 atoms): 685 to 2,504 s each on 16 vCPUs (Intel Xeon)."]}